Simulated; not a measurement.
{"formula": "Mg4GaSn2", "space_group": "I4/mmm", "property": "electric field gradients and quadrupole couplings", "method": {"name": "r²SCAN", "program": "dft", "known_error": "In our tests on 74 crystals, 83 quadrupole couplings of various elements lay typically 10% from the measured ones, and within 25% four times in five, though small ones can be far off."}, "notes": ["The gradients are for atoms at rest. Vzz is the tensor's principal value of largest size. A coupling is the size of eQVzz/h, for the isotope's tabulated quadrupole moment Q (Stone, IAEA, INDC(NDS)-0833, 2021).", "Spin–orbit coupling is left out, which can move the gradients at and beside Sn. In our tests it moved some heavy elements' by next to nothing, and Bi's in Bi₂Se₃ by over half.", "The remaining notes are on the crystal's structure and ground state.", "r²SCAN puts grey tin, the reference for Sn, about 0.1 eV per atom too far below white tin, the metal (against the real difference in Mehl et al., arXiv:2010.07168). So a metal's formation energy can be about 0.1 eV too high for each Sn atom, as our fit to measured intermetallics also finds, with a wide scatter. That changes its energy above the hull only where elemental Sn is a competing phase."], "caution": "Some of these results are doubtful; see the notes after them.", "structure": {"cell": {"a": 6.63, "c": 7.485}, "sites": [["Mg", "8f", 0.25, 0.25, 0.25], ["Ga", "2a", 0, 0, 0], ["Sn", "4c", 0, 0.5, 0]], "relaxed_in": "r²SCAN", "starting_structure": "a calculated one from the Alexandria database"}, "values": {"sites": {"Mg": {"Vzz_1e21_V_per_m2": 1.07, "asymmetry": 0.55, "isotope": "25Mg", "quadrupole_coupling_size_MHz": 5.15, "highest_NQR_line_MHz": 1.47}, "Ga": {"Vzz_1e21_V_per_m2": -10.0, "asymmetry": 0.0, "Vzz_axis": "along c", "isotope": "69Ga", "quadrupole_coupling_size_MHz": 41.5, "highest_NQR_line_MHz": 20.7}, "Sn": {"Vzz_1e21_V_per_m2": -14.6, "asymmetry": 0.14}}}, "ground_state": {"method": "r²SCAN", "program": "dft", "energy_above_hull_meV_per_atom": 153, "magnetic_order": "none"}, "notes_on_the_results": {"notes": ["By Löwdin's projections, Ga's p orbital along the axis of Vzz holds 1.34 electrons, and the two across it 0.80 each on average. These counts move charge from anions to cations, so they compare only between sites with like neighbours, and to about 0.03 electron. In our tests such counts followed large changes of a gradient, but not always those of about 10%.", "At Mg and Sn, a coarser mesh of k-points may change the gradient by up to a quarter, or by 0.04 × 10²¹ V/m² where it is small."]}, "run_times": {"this_property": ["r²SCAN single point with electric field gradients (7 atoms, 2,400 k-points): 11 s on 16 vCPUs (Intel Xeon).", "r²SCAN single point with electric field gradients (7 atoms, 11×11×11 k-mesh): 23 s on 4 vCPUs (Intel Xeon).", "r²SCAN single point (7 atoms, 576 k-points): 15 s on 4 vCPUs (Intel Xeon).", "Together these used 5.5 vCPU-minutes."]}}